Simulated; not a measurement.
{"formula": "La2CuGa3", "space_group": "Fmmm", "property": "relaxed structure and formation energy", "method": {"name": "r²SCAN", "program": "dft", "known_error": "On alloys and other crystals with few anions or none in our tests, it missed measured formation enthalpies by 0.05 eV per atom and volumes by 1.5% on average. Its competing phases and elements may have used any of our builds. Put on one zero, their energies agreed within 0.13 meV per atom in nine of ten, but about one magnetic run in fifty ended in another state."}, "notes": ["A learned potential took the relaxation's first steps, and DFT finished it. No distortion of lower symmetry was looked for, except any that an order of spins or orbitals brings, so the crystal may be unstable against one.", "The hull is built from a list of measured and predicted phases of these elements, in the same method. Most of those were relaxed by a learned potential and then loosely by DFT, which in a few left the potential's cell as it was.", "In our tests the cohesive energies of 22 transition metals missed by 0.4 eV per atom on average, and a compound carries its elements' errors in proportion.", "The states at the Fermi level are averaged over about 0.1 eV.", "A label such as La1 counts that element's sites, in the structure's order.", "The formation energy is relative to double hcp La, fcc Cu and α-Ga."], "structure": {"cell": {"a": 8.5, "b": 8.728, "c": 15.03}, "sites": [["La", "8f", 0.25, 0.25, 0.25], ["La", "8g", 0.2399, 0, 0], ["Cu", "8i", 0, 0, 0.1668], ["Ga", "8i", 0, 0, 0.3324], ["Ga", "16m", 0, 0.2482, 0.4161]], "relaxed_in": "r²SCAN", "before_relaxation": {"source": "a calculated one from the Alexandria database", "space_group": "Fmmm", "cell": {"a": 8.121, "b": 8.914, "c": 15.417}, "sites": [["La", "8f", 0.25, 0.25, 0.25], ["La", "8g", 0.2387, 0, 0], ["Cu", "8i", 0, 0, 0.1679], ["Ga", "8i", 0, 0, 0.3327], ["Ga", "16m", 0, 0.2488, 0.4155]]}}, "values": {"formation_energy_eV_per_atom": -0.64, "energy_above_hull_meV_per_atom": 23, "cohesive_energy_eV_per_atom": 4.02, "band_gap_eV": 0.0, "states_at_fermi_level_per_eV_per_atom": 0.74, "unenhanced_sommerfeld_coefficient_mJ_per_K2_per_mol_of_atoms": 1.75, "density_g_per_cm3": 6.56, "volume_Å3_per_atom": 23.23, "magnetic_order": "none", "dimensions_of_bonding": 3, "is_polar": false, "nearest_neighbours_Å": {"Cu–Ga": 2.49, "Ga–Ga": 2.51, "La–Cu": 3.23, "La–Ga": 3.25}, "neighbours": {"La1": "8 Ga (4 at 3.28 and 4 at 3.29 Å) and 4 Cu at 3.29 Å", "La2": "2 Cu at 3.23 Å and 10 Ga (4 at 3.25, 4 at 3.34 and 2 at 3.35 Å)", "Cu": "3 Ga (1 at 2.49 and 2 at 2.53 Å) and 6 La (2 at 3.23 and 4 at 3.29 Å)", "Ga1": "1 Cu at 2.49 Å, 2 Ga at 2.51 Å and 6 La (4 at 3.29 and 2 at 3.35 Å)", "Ga2": "2 Ga at 2.51 and 2.52 Å, 1 Cu at 2.53 Å and 6 La (2 at 3.25, 2 at 3.28 and 2 at 3.34 Å)"}, "lowest_mixture_of_other_formulas": [{"formula": "LaGa2", "space_group": "P6/mmm", "share_of_atoms": 0.75, "formation_energy_eV_per_atom": -0.819, "structure_is_from": "the Materials Project"}, {"formula": "LaCu2", "space_group": "P6/mmm", "share_of_atoms": 0.25, "formation_energy_eV_per_atom": -0.195, "structure_is_from": "the Materials Project"}], "energy_above_that_mixture_meV_per_atom": 23}, "notes_on_the_results": {"notes": ["Another structure of this formula, one built by analogy with a form of Sm₂CuGa₃, in space group P3m1, lies 4 meV per atom above the crystal, which counts as a tie, and has nearly the same volume.", "No lower state came from starting with parallel or opposed spins."]}, "run_times": {"relaxation_and_ground_state": ["The learned potential PET-MAD, first guess at the structure, which DFT may not use (12 atoms): 20 s on 4 vCPUs (AMD EPYC).", "r²SCAN single point, 7 runs (12 atoms): from 20 s (128 k-points, light settings) to 72 s (128 k-points, spin-polarised, light settings) on 4 vCPUs (Intel Xeon), summing to 4.9 min.", "r²SCAN single point, 5 runs: from 19 s (12 atoms, 360 k-points) to 61 s (24 atoms, 72 k-points, spin-polarised, light settings) on 16 vCPUs (Intel Xeon), summing to 3.0 min.", "r²SCAN relaxation (12 atoms, 147 k-points, 5 steps): 23 s on 16 vCPUs (Intel Xeon).", "r²SCAN single point with band energies (12 atoms, 192 k-points, bands at 160 k-points): 35 s on 16 vCPUs (Intel Xeon).", "Together these used 84 vCPU-minutes."]}}